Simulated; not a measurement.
{"formula": "NaCeP2Se6", "space_group": "P2_1/c", "property": "relaxed structure and ground state", "method": {"name": "RPBE", "program": "dft", "in_general": "The crystal is relaxed with density functional theory in a plane-wave PAW code, using RPBE, a GGA functional, with spin. DFT starts from a learned potential's guess (PET-MAD or PET-OMat) where that lies near the starting structure, and from the starting structure too where the guess goes far. A few collinear magnetic orders are tried wherever a moment survives, and the relaxation keeps the starting symmetry unless such an order lowers it. All this is at 0 K, for perfectly ordered crystals, without zero-point energy, spin–orbit coupling, a Hubbard U or long-range dispersion forces."}, "notes": ["Ce's 4f electrons are in the valence. Functionals often place such levels poorly, and we haven't tested RPBE on them."], "caution": "Some of these results are doubtful; see the notes after them.", "values": {"volume_Å3_per_atom": 28.64, "density_g_per_cm3": 4.05, "formation_energy_eV_per_atom": -0.72, "band_gap_eV": 0.34, "least_direct_gap_eV": 0.34, "magnetic_order": "ferromagnetic", "net_spin_moment_μB_per_formula_unit": 1.0, "largest_atomic_spin_moment_μB": 1.0}, "structure": {"cell": {"a": 13.063, "b": 7.962, "c": 12.044, "beta": 113.85}, "sites": [["Na", "4e", 0.1559, 0.1123, 0.3578], ["Ce", "4e", 0.3482, 0.6059, 0.5821], ["P", "4e", 0.2055, 0.616, 0.2363], ["P", "4e", 0.3256, 0.0931, 0.7391], ["Se", "4e", 0.1057, 0.5102, 0.3293], ["Se", "4e", 0.1305, 0.7063, 0.0468], ["Se", "4e", 0.2185, 0.2131, 0.1144], ["Se", "4e", 0.3174, 0.6838, 0.8483], ["Se", "4e", 0.41, 0.1866, 0.9284], ["Se", "4e", 0.4502, 0.5322, 0.1827]], "relaxed_in": "RPBE", "starting_structure": "a measured one from the Crystallography Open Database", "before_relaxation": {"space_group": "P2_1/c", "cell": {"a": 12.142, "b": 7.698, "c": 11.74, "beta": 111.55}, "sites": [["Na", "4e", 0.1402, 0.1071, 0.3767], ["Ce", "4e", 0.3431, 0.6059, 0.5885], ["P", "4e", 0.1934, 0.6123, 0.249], ["P", "4e", 0.3186, 0.0991, 0.7478], ["Se", "4e", 0.0863, 0.5017, 0.3432], ["Se", "4e", 0.1132, 0.7015, 0.0594], ["Se", "4e", 0.2031, 0.2074, 0.1269], ["Se", "4e", 0.3101, 0.6794, 0.8541], ["Se", "4e", 0.4062, 0.1951, 0.9365], ["Se", "4e", 0.4485, 0.5257, 0.182]]}}, "measured": ["Measured at an unlisted temperature: a = 12.142 Å, b = 7.698 Å, c = 11.740 Å and β = 111.55° (Aitken et al., Inorganic Chemistry, 2001; COD 4317421). The relaxed volume is 12.3% larger. In the measured cell, the relaxed fractional coordinates put the farthest atom 0.34 Å from its measured place."], "notes_on_the_results": {"notes": ["Relaxed NaCeP₂Se₆: space group P2_1/c, 40 atoms in the primitive cell, 28.64 Å³ per atom, 4.05 g/cm³", "Neighbours: Na has 7 Se at 3.18 to 3.51 Å. Ce has 9 Se at 3.09 to 3.48 Å. P1 and P2 have 3 Se at 2.20 to 2.24 Å and 1 P at 2.28 Å. Se1 and Se3 have 1 P at 2.20 to 2.21 Å, 2 Na at 3.18 to 3.44 Å and 1 Ce at 3.16 to 3.48 Å. Se2 has 1 P at 2.21 Å, 1 Ce at 3.09 Å and 1 Na at 3.51 Å. Se4 and Se5 have 1 P at 2.21 to 2.22 Å, 2 Ce at 3.16 to 3.45 Å and 1 Na at 3.20 to 3.47 Å. Se6 has 1 P at 2.24 Å and 2 Ce at 3.18 and 3.20 Å. The shortest Ce–P distance is 3.81 Å and Na–P 3.88 Å.", "Formation energy: −0.720 eV per atom, from bcc Na (space group Im-3m), fcc Ce (space group Fm-3m), black P (space group Cmce; measured enthalpies usually start from red P or else from white P, which lies higher) and trigonal Se (space group P3_121).", "Magnetism: undecided, since the lowest states are too close to rank with confidence. One has opposed spins and no net moment, and the results here are for another, which is ferromagnetic, with a net moment of 1.00 μB per formula unit (μ₀M = 0.041 T). The pairs that Se bridges at over 140° are Ce–Se–Ce at 6.44 Å (155°). The moments within atomic spheres, whose radii are about 0.4 of each atom's shortest bond and so grow with it, are Ce 1.00 μB.", "This is the lowest state found from 19 collinear starts. On the structure relaxed from parallel spins, rougher runs with fewer k-points give the states these energies in meV per Ce, by the share of Ce–Ce pairs that are opposed: parallel, 0; all at 5.37 Å, none at 5.91 Å, all at 6.44 Å and none at 8.66 Å, +0.2; none at 5.37 Å, half at 5.91 Å, half at 6.44 Å and none at 8.66 Å, +0.3; none at 5.37 Å, half at 5.91 Å, half at 6.44 Å and all at 8.66 Å, +0.4. With the full k-points, and relaxed only where that promised a gain, the best other state (all at 5.37 Å, none at 5.91 Å, all at 6.44 Å and all at 8.66 Å) lies 0.2 meV per Ce higher. The list leaves out further states, from +0.4 up.", "Band gap (RPBE): 0.34 eV, direct, at the zone-boundary point k = (0.5, 0, 0). Both edges belong to the majority spin. The conduction bands are as low at Γ, to within 0.01 eV. Here k is in the reciprocal axes of the conventional cell."]}, "run_times": {"this_calculation": ["The learned potential PET-MAD, first guess at the structure, which DFT may not use (40 atoms): 13 s on 4 vCPUs (Intel Xeon).", "RPBE single point, 13 runs (spin-polarised): from 3.4 min (40 atoms, 12 k-points, light settings) to 43 min (80 atoms, 6 k-points, light settings) on 16 vCPUs, summing to 2.5 h.", "RPBE single point, 8 runs (spin-polarised): from 5.0 min (40 atoms, 36 k-points, light settings) to 31 min (80 atoms, 6 k-points, light settings) on 32 vCPUs, summing to 2.2 h.", "RPBE single point (40 atoms, 12 k-points, light settings): 1.7 min on 4 vCPUs (Intel Xeon).", "RPBE relaxation, with its SCF unconverged, 3 runs (40 atoms, spin-polarised): from 8.1 min (24 k-points) to 21 min (36 k-points) on 16 vCPUs (Intel Xeon), summing to 39 min.", "RPBE relaxation, 3 runs (40 atoms, spin-polarised): from 22 min to 25 min (both of those: 36 k-points, 2 steps) on 32 vCPUs, summing to 71 min.", "RPBE relaxation (40 atoms, 24 k-points, spin-polarised, 7 steps): 16 min on 16 vCPUs (Intel Xeon).", "RPBE single point, with its SCF unconverged, 6 runs (spin-polarised): from 4.2 min (40 atoms, 36 k-points, light settings) to 22 min (80 atoms, 6 k-points, light settings) on 16 vCPUs, summing to 76 min.", "RPBE single point with band energies, with its SCF unconverged, 2 runs (40 atoms, 36 k-points, spin-polarised): 10 min (bands at 21 k-points) and 10 min (bands at 54 k-points) on 16 vCPUs (Intel Xeon).", "RPBE single point with band energies, 2 runs (40 atoms, 36 k-points, spin-polarised): 12 min (bands at 21 k-points) and 13 min (bands at 54 k-points) on 16 vCPUs (Intel Xeon).", "Together these used 196 vCPU-hours."]}}